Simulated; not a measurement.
{"formula": "RbAl(SeO4)2", "space_group": "P-3m1", "property": "lattice thermal conductivity", "of": {"temperature_K": 300}, "method": {"name": "harmonic phonons by finite displacements in r²SCAN", "program": "Our DFT code for the forces and phonopy 4.13 for the interpolation, with our own scripts for the force constants and sums", "known_error": "In our tests of r²SCAN, 11 of 136 crystals with a measured structure had an imaginary mode, and in 7 crystals whose lowest mode was at 20i to 73i cm⁻¹, VASP's lay within 9 cm⁻¹ of it."}, "notes": ["The remaining notes are on the crystal's structure and ground state.", "The gap in r²SCAN is typically 20 to 30% too narrow, by our tests."], "caution": "Some of these results are doubtful; see the notes after them.", "structure": {"cell": {"a": 5.254, "c": 7.998}, "sites": [["Rb", "1a", 0, 0, 0], ["Al", "1b", 0, 0, 0.5], ["Se", "2d", "1/3", "2/3", 0.2901], ["O", "2d", "1/3", "2/3", 0.0888], ["O", "6i", 0.1629, 0.8371, 0.3555]], "relaxed_in": "r²SCAN", "starting_structure": "a calculated one from the Materials Cloud three-dimensional crystals database, as copied in the data set Massive Atomic Diversity"}, "values": {"conductivity_W_per_m_K": null}, "ground_state": {"method": "r²SCAN", "program": "our DFT code", "energy_above_hull_meV_per_atom": 62, "magnetic_order": "none"}, "notes_on_the_results": {"notes": ["No conductivity was calculated, since the Boltzmann equation needs every phonon to be real.", "There are imaginary modes at 4 of the 4 wavevectors that were calculated. The lowest calculated mode is 150i cm⁻¹ at Γ. It has 100% of its kinetic energy on O, and moves the atoms mostly perpendicular to c. O moves furthest. So the crystal would distort at 0 K, unless zero-point motion prevents it. Heat can make such a structure stable, which harmonic phonons can't show.", "The remaining notes are on the crystal's structure and ground state.", "The crystal lies 62 meV per atom above another structure of this formula, one from Alexandria in space group P-3."]}, "run_times": {"this_property": ["Our DFT code, r²SCAN single point, 13 runs (12 atoms, 72 k-points): 11 to 24 s each on 4 vCPUs (AMD EPYC), summing to 4.2 min.", "Our DFT code, r²SCAN single point, 29 runs (24 atoms, 36 k-points): 12 to 27 s each on 16 vCPUs (Intel Xeon), summing to 8.4 min.", "Our DFT code, r²SCAN DFPT permittivity and Born charges with their ground state (12 atoms, 75 k-points, further k-points of its own for the field's response): 14 s on 16 vCPUs (Intel Xeon).", "phonopy, phonon spectrum and thermal properties from given force constants (12 atoms): 7 s on 4 vCPUs (Intel Xeon).", "phonopy, phonon density of states from given force constants (12 atoms): 3 s on 4 vCPUs (Intel Xeon).", "Together these used 2.6 vCPU-hours."]}}